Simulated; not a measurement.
{"formula": "Li4CeSc3Se8", "space_group": "R-3m", "property": "orbital make-up of the electronic states", "method": {"name": "r²SCAN, with Löwdin's projections of the states", "program": "our DFT code", "known_error": "In our tests on 61 crystals, our DFT code and VASP agreed within 0.05 eV on a centre and 1 point on a share nine times in ten, but another choice of orbitals often changes a share by 10 to 60% of itself, and typically moves a centre by 0.1 eV, or by 0.3 for an early metal's d and 0.7 for a metal's p."}, "notes": ["Our DFT code projects the states on free atoms' orbitals, made orthogonal by Löwdin's method, and our own script averages over energy, so counts and shares are approximate.", "A shell's centre is the mean energy of the middle 80% of its filled states, over all its element's atoms, and its marks are the means around their 10% and 90% points. Its count includes its share of the bonds, so a formally empty shell has one too.", "The shares of the highest filled and the lowest empty state are means over any states that are degenerate with them. Those within 0.3 eV can differ, since a flatter band nearby can outweigh that state.", "The rest of the states lies in shells that aren't named, such as most elements' outer s, or in no orbital, as between the atoms. Most metals' empty p shells aren't projected on, so their neighbours' counts and shares take in part of that weight.", "The d shells of Ce and Sc are wide enough to take in part of the neighbours' states, so their weight in the filled states can be too high.", "These states are calculated without spin–orbit coupling, which would split Ce 4f and Se 4p.", "The remaining notes are on the crystal's structure and ground state.", "r²SCAN leaves the 4f electron of trivalent Ce at the Fermi level, which can make an insulator a metal. A partly filled 4f shell has several states in r²SCAN, and a calculation can end in one that is up to 0.1 eV per atom above the lowest.", "Beside the open 4f shell of trivalent Ce, Eu or Yb, the gap in r²SCAN usually opens at the 4f levels, and was 4 to 8 times too narrow in our tests on five oxides.", "r²SCAN can choose the wrong magnetic order, or give one to a crystal that really has none."], "caution": "The crystal's structure or ground state is in some doubt; see the notes after the results.", "values": {"filled_shells": {"Ce 5d": {"electrons_per_atom": 1.9, "centre_eV": null, "lower_mark_eV": null, "upper_mark_eV": -2.6}, "Ce 4f": {"electrons_per_atom": 1.2, "centre_eV": -0.33, "lower_mark_eV": -2.5, "upper_mark_eV": 0.0}, "Sc 3d": {"electrons_per_atom": 1.6, "centre_eV": null, "lower_mark_eV": null, "upper_mark_eV": -2.5}, "Se 4p": {"electrons_per_atom": 4.9, "centre_eV": -3.41, "lower_mark_eV": -4.8, "upper_mark_eV": -2.1}}, "shares_within_0.3_eV_of_the_valence_band_top_percent": {"Ce 4f": 97, "Sc 3d": 2, "Se 4p": 1}, "shares_within_0.3_eV_of_the_conduction_band_bottom_percent": {"Sc 3d": 73, "Ce 5d": 11, "Se 4p": 7, "Ce 4f": 2, "the rest": 7}, "shares_of_the_highest_filled_state_percent": {"Ce 4f": 100}, "shares_of_the_lowest_empty_state_percent": {"Sc 3d": 74, "Ce 5d": 13, "Se 4p": 7, "the rest": 7}, "other_spins_edge_below_the_valence_band_top_eV": 1.47, "other_spins_edge_above_the_conduction_band_bottom_eV": 0.03, "top_and_bottom_have_opposite_spins": false}, "structure": {"cell": {"a": 7.926, "c": 19.289}, "sites": [["Li", "3a", 0, 0, 0], ["Li", "9e", 0.5, 0, 0], ["Ce", "3b", 0, 0, 0.5], ["Sc", "9d", 0.5, 0, 0.5], ["Se", "6c", 0, 0, 0.2461], ["Se", "18h", 0.1571, 0.8429, 0.0842]], "relaxed_in": "r²SCAN", "starting_structure": "a calculated one from the Alexandria database"}, "ground_state": {"method": "r²SCAN", "program": "our DFT code", "energy_above_hull_meV_per_atom": 24, "magnetic_order": "ferromagnetic", "kind_of_order_is_decided_in_this_method": false}, "notes_on_the_results": {"notes": ["Part of Ce 5d lies far down, among the s bands, which pull its lower mark down to −13.2 eV, and can pull its centre too, which comes out at −4.68 eV, so neither is given as a value.", "Part of Sc 3d lies far down, among the s bands, which pull its lower mark down to −9.1 eV, and can pull its centre too, which comes out at −3.60 eV, so neither is given as a value.", "Energies are from the valence-band top, and states are counted down to −12 eV, or −17 for Ce 5d, Sc 3d and Se 4p. A shell may have gaps between its marks, so its centre is a mean and needn't be a level. Weight in a distant band can pull a mark far out, and the centre too.", "The remaining notes are on the crystal's structure and ground state.", "The magnetic order is undecided, since the states that were compared may fill their orbitals differently."]}, "run_times": {"this_property": ["Our DFT code, r²SCAN single point with density of states, 2 runs (16 atoms, 9×9×9 k-mesh for the density of states, spin-polarised): 97 s (5×5×5 k-mesh) and 2.0 min (7×7×7 k-mesh) on 16 vCPUs (Intel Xeon)."]}}